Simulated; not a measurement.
{"formula": "La3PtCu3", "space_group": "Imm2", "property": "plasma frequency and Fermi velocity", "method": {"name": "r²SCAN", "program": "The DFT code and BoltzTraP2 26.3.1", "known_error": "In our tests on 28 metals, its plasma frequencies missed the measured ones by 13% in the median and were mostly too high, most of all in the magnets Fe and FeSn, at 1.7 and 2.6 times the measured."}, "notes": ["BoltzTraP2 interpolated the bands from 554 irreducible k-points. The sums over the Fermi surface are at 300 K, without spin–orbit coupling. The plasma frequency is Drude's, unscreened. All electrons are taken to have one mean free path λ, which isn't calculated. Correlations that make electrons heavier are left out."], "values": {"plasma_frequency_eV": 3.32, "rms_fermi_velocity_1e5_m_per_s": 3.5, "resistivity_times_mean_free_path_1e-16_ohm_m2": 16.6, "lowest_plasma_frequency_eV": 3.03, "highest_plasma_frequency_eV": 3.67, "resistivity_times_mean_free_path_along_best_axis_1e-16_ohm_m2": 14.3, "resistivity_times_mean_free_path_along_worst_axis_1e-16_ohm_m2": 18.6}, "structure": {"cell": {"a": 3.948, "b": 4.368, "c": 19.388}, "sites": [["La", "2a", 0, 0, 0], ["La", "2a", 0, 0, 0.3583], ["La", "2b", 0, 0.5, 0.1742], ["Pt", "2b", 0, 0.5, 0.6132], ["Cu", "2a", 0, 0, 0.5354], ["Cu", "2a", 0, 0, 0.8111], ["Cu", "2b", 0, 0.5, 0.7448]], "relaxed_in": "r²SCAN", "starting_structure": "a calculated one from the Alexandria database"}, "ground_state": {"method": "r²SCAN", "program": "dft", "energy_above_hull_meV_per_atom": 58, "magnetic_order": "none"}, "notes_on_the_results": {"notes": ["The plasma frequency is 3.67 eV along b, 3.24 along a and 3.03 along c, with a root mean square of 3.32. On their own k-mesh, these sums have 0.82 states per eV and atom at the Fermi level.", "The resistivity times λ is 14.3 × 10⁻¹⁶ Ω m² along b, 17.5 along a and 18.6 along c, with a harmonic mean of 16.6."]}, "run_times": {"this_property": ["r²SCAN single point with band energies (7 atoms, 240 k-points, bands at 82 k-points): 30 s on 4 vCPUs (AMD EPYC).", "r²SCAN single point with band energies, 4 runs (7 atoms, 240 k-points): from 18 s (bands at 229 k-points) to 38 s (bands at 554 k-points) on 16 vCPUs (AMD EPYC), summing to 1.7 min.", "BoltzTraP2, band interpolation and Boltzmann transport, 3 runs (7 atoms, 6 bands): from 4 s (82 irreducible k-points) to 6 s (554 irreducible k-points) on 4 vCPUs (AMD EPYC), summing to 14 s.", "Together these used 30 vCPU-minutes."]}}